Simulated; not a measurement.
{"formula": "V6FeNi", "space_group": "Pm-3", "property": "electric field gradients and quadrupole couplings", "method": {"name": "r²SCAN", "program": "dft", "known_error": "In our tests on 74 crystals, none a known magnet or with a U, 83 quadrupole couplings lay typically 10% from the measured ones, but small ones can be far off, and in four salts with nearly degenerate d orbitals Fe's Mössbauer splittings were mostly 1.6 to 3 times too large."}, "notes": ["The gradients are for atoms at rest. Vzz is the tensor's principal value of largest size. A coupling is the size of eQVzz/h, for the isotope's tabulated quadrupole moment Q (Stone, IAEA, INDC(NDS)-0833, 2021).", "The gradients are those of the magnetic state, whose order, uneven filling of the orbitals or slight distortion can give a site a gradient or an asymmetry that the structure's symmetry forbids. Where it makes a site's atoms differ, the largest is given. An NQR line leaves out the hyperfine field of that order, which would split it.", "The remaining notes are on the crystal's structure and ground state.", "r²SCAN can give a metal moments that are too large, or that the real one lacks, and can choose the wrong order."], "values": {"sites": {"V": {"Vzz_1e21_V_per_m2": 3.91, "asymmetry": 0.51, "Vzz_axis": "along ⟨100⟩ (towards a neighbouring V)", "isotope": "51V", "quadrupole_coupling_size_MHz": 4.92, "highest_NQR_line_MHz": 1.03}, "Fe": {"Vzz_1e21_V_per_m2": 0.0}, "Ni": {"Vzz_1e21_V_per_m2": 0.0}}}, "structure": {"cell": {"a": 4.635}, "sites": [["V", "6f", 0.2485, 0, 0.5], ["Fe", "1a", 0, 0, 0], ["Ni", "1b", 0.5, 0.5, 0.5]], "relaxed_in": "r²SCAN", "starting_structure": "a calculated one from the Materials Project"}, "ground_state": {"method": "r²SCAN", "program": "dft", "energy_above_hull_meV_per_atom": 0, "magnetic_order": "antiferromagnetic"}, "notes_on_the_results": {"notes": ["By Löwdin's projections, V's d orbitals hold 4.04 electrons, and dxy + dx²−y² − (dxz + dyz)/2 − dz² is −0.35, with z along the axis of Vzz. These counts move charge from anions to cations, so they compare only between sites with like neighbours, and to about 0.03 electron. A positive imbalance makes Vzz more positive, but uneven p orbitals, which aren't counted, often outweigh it."]}, "run_times": {"this_property": ["r²SCAN single point with electric field gradients, 2 runs (16 atoms, spin-polarised): 18 s (432 k-points) and 30 s (10×10×10 k-mesh) on 16 vCPUs (AMD EPYC).", "r²SCAN single point (16 atoms, 432 k-points, spin-polarised): 28 s on 16 vCPUs (AMD EPYC).", "Together these used 20 vCPU-minutes."]}}